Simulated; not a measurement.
{"formula": "CsTlGeSeS2", "space_group": "C2/m", "property": "spin–orbit splittings at the band edges", "method": {"name": "r²SCAN with spin–orbit coupling", "program": "dft", "known_error": "In our tests on 11 semiconductors with no atom heavier than tellurium, r²SCAN's split-off energies were typically 5% under the measured ones (in Carrier and Wei, arXiv:cond-mat/0403409), while its gaps are usually too narrow, and its spin splittings have had only one test against measurement (Sakano et al., arXiv:1205.3005)."}, "notes": ["The bands, and so the gap, were made self-consistent with spin–orbit coupling, with no atom moved.", "The crystal has an inversion, which with time reversal keeps every level twofold, so no band's spins are split.", "Coordinates of k are in the reciprocal axes of the conventional cell.", "The remaining notes are on the crystal's structure and ground state.", "The gap in r²SCAN+rVV10 is typically 20 to 30% too narrow, by our tests."], "values": {"r²SCAN_gap_without_the_coupling_eV": 2.01, "r²SCAN_gap_with_the_coupling_eV": 1.97, "valence_top_at": "near k = (0.47, 0.47, −0.12)", "conduction_bottom_at": "near k = (0, 0, 0.31)", "valence_spin_splitting_meV": 0, "valence_spin_splitting_coefficient_α_eV_Å": 0, "conduction_spin_splitting_meV": 0, "conduction_spin_splitting_coefficient_α_eV_Å": 0}, "structure": {"cell": {"a": 13.575, "b": 6.908, "c": 9.971, "beta": 127.42}, "sites": [["Cs", "4i", 0.2142, 0, 0.843], ["Tl", "4i", 0.4074, 0, 0.6178], ["Ge", "4i", 0.1185, 0, 0.1889], ["Se", "4i", 0.1172, 0, 0.4189], ["S", "4g", 0, 0.2415, 0], ["S", "4i", 0.3044, 0, 0.2578]], "relaxed_in": "r²SCAN+rVV10", "starting_structure": "a calculated one from the Open Quantum Materials Database"}, "ground_state": {"method": "r²SCAN+rVV10", "program": "dft", "energy_above_hull_meV_per_atom": 0, "magnetic_order": "none"}, "notes_on_the_results": {"notes": ["Without the coupling, neither edge is a threefold level that lies clear of the other bands, so no split-off energy is given.", "The remaining notes are on the crystal's structure and ground state.", "The crystal's relaxation began in space group P-1 with 12 atoms in the primitive cell, and ended within 0.03 Å of the higher symmetry of space group C2/m."]}, "run_times": {"this_property": ["r²SCAN single point (12 atoms, 36 k-points): 13 s on 4 vCPUs (Intel Xeon).", "r²SCAN single point (12 atoms, 120 k-points): 12 s on 16 vCPUs (AMD EPYC).", "r²SCAN single point with band energies, 3 runs (12 atoms, 36 k-points): from 7 s (bands at 45 k-points) to 18 s (bands at 125 k-points) on 16 vCPUs (Intel Xeon), summing to 41 s.", "r²SCAN single point with band energies (12 atoms, 36 k-points, bands at 15 k-points): 17 s on 4 vCPUs (Intel Xeon).", "r²SCAN+SOC single point with band energies (12 atoms, 36 k-points, with a search for the band edges over many further k-points): 12 s on 16 vCPUs (AMD EPYC).", "Together these used 19 vCPU-minutes."]}}